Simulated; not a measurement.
{"formula": "BaEu6H2Si3B6O26", "space_group": "P6mm", "property": "refractive index and optical absorption", "method": {"name": "r²SCAN by independent particles, moved to HSE06's gap, without excitons, local fields, phonons or spin–orbit coupling", "program": "dft", "known_error": "We have no test on magnets, and in our tests on 54 other crystals with direct gaps over 1.2 eV, it missed the refractive index measured below the gap by 3% on average."}, "notes": ["Spin–orbit coupling, which is left out, splits a partly filled f shell, and may change the gap and this spectrum markedly.", "The onsets share the error of HSE06's gap. We have no test on trivalent europium, whose empty 4f level may set the gap, and in our tests on three chalcogenides of divalent europium, whose gaps start from 4f levels, HSE06 was 1 to 1.5 eV narrower than the measured gap.", "The remaining notes are on the crystal's structure and ground state.", "r²SCAN puts Eu's filled 4f levels too high, which narrows the gap of a compound of divalent Eu or closes it, and its volume can be 5% too small. It also binds trivalent Eu too weakly, by about 0.6 eV for each Eu atom beyond its usual error, in our test against measurement.", "Beside the open 4f shell of trivalent Ce, Eu or Yb, the gap in r²SCAN usually opens at the 4f levels, and was 4 to 8 times too narrow in our tests on five oxides.", "r²SCAN can choose the wrong magnetic order, or give one to a crystal that really has none."], "caution": "Some of these results are doubtful; see the notes after them.", "structure": {"cell": {"a": 10.789, "c": 4.747}, "sites": [["Ba", "1a", 0, 0, 0.0089], ["Eu", "6e", 0.2156, 0.7844, 0.0136], ["H", "2b", "1/3", "2/3", 0.4401], ["Si", "3c", 0.5, 0, 0.5693], ["B", "6d", 0.2501, 0, 0.4991], ["O", "2b", "1/3", "2/3", 0.2354], ["O", "6d", 0.2614, 0, 0.7959], ["O", "6d", 0.3797, 0, 0.3523], ["O", "6e", 0.1262, 0.8738, 0.378], ["O", "6e", 0.4281, 0.5719, 0.7596]], "relaxed_in": "r²SCAN", "starting_structure": "a measured one from the Crystallography Open Database"}, "values": {"refractive_index_at_long_wavelengths": 1.82, "electronic_permittivity": 3.31, "refractive_index_at_589_nm": 1.87, "refractive_index_at_589_nm_by_polarisation": {"across c": 1.91, "along c": 1.79}, "birefringence_at_long_wavelengths": 0.081, "birefringence_at_589_nm": 0.116, "abbe_number": 16, "onset_of_direct_absorption_at_1_per_μm_eV": 3.3, "onset_above_band_gap_eV": 0.01, "onset_of_direct_absorption_at_10_per_μm_eV": 3.36, "direct_absorption_at_589_nm_per_μm": 0, "efficiency_of_an_ideal_solar_cell_0.5_μm_thick_by_direct_absorption_percent": 2.2}, "ground_state": {"method": "r²SCAN", "program": "dft", "energy_above_hull_meV_per_atom": 0, "magnetic_order": "ferromagnetic", "kind_of_order_is_decided_in_this_method": false}, "notes_on_the_results": {"notes": ["Every transition is moved up by 2.74 eV, which makes the least direct gap 3.30 eV, as in HSE06. That is also its band gap, to within 0.02 eV.", "The transition across r²SCAN's least direct gap, at H, is forbidden or nearly so: its Kane energy 2|p|²/m is under 0.01 eV. No transition at that point up to 3.0 eV higher has a mean Kane energy of 1 eV. But absorption is strong just above that gap, so the transition across the least direct gap doesn't describe the edge.", "Some polarisation reaches 1 per μm at 3.30 eV, and at 3.40 eV all of them do, a spread of 0.10 eV. By axis, it is first reached at 3.30 eV across c and 3.40 eV along c.", "Up to 10 eV, the mean ε₂, smoothed by 0.1 eV, has peaks of 2.5 at 3.5 eV and 1.0 at 4.3 eV.", "The shift exceeds the gap that it corrects, so the strength of the absorption near the edge is uncertain. Where that absorption is strong, the index is uncertain too, even at long wavelengths. In a magnet one shift for all transitions is crude, and those within an ion's own shell, which colour many such crystals, are missing. Local fields, which are strong in a molecule or a molecular ion, would lower the index most along its bonds, and can halve the birefringence. r²SCAN misplaces the f levels of Eu, so the transitions from or to them are unreliable.", "The remaining notes are on the crystal's structure and ground state.", "Its Eu has a moment of about 6 μB, which marks it as trivalent, or nearly so. The real trivalent ion has no moment in its ground state, since its orbital moment, which is left out here, cancels its spin. r²SCAN also puts its one empty majority-spin 4f level at or just above the Fermi level, which closes any real gap or makes it far too narrow.", "The magnetic order is undecided, since the lowest states are too close to rank with confidence.", "The gap depends on the order: in r²SCAN and on the same k-points, another state, with opposed spins and no net moment, has a gap that is 0.07 eV wider."]}, "run_times": {"this_property": ["HSE06 single point with band energies (44 atoms, 20 k-points, bands at 5 k-points, spin-polarised): 2.6 min on 32 vCPUs (AMD EPYC).", "r²SCAN single point with independent-particle optics (44 atoms, 128 k-points, 357 bands, k·p interpolation between the k-points, spin-polarised): 3.2 min on 16 vCPUs (AMD EPYC).", "r²SCAN single point with independent-particle optics (44 atoms, 128 k-points, 1 k-point for the optics, 131 empty bands, spin-polarised): 4.2 min on 16 vCPUs (AMD EPYC).", "Together these used 3.3 vCPU-hours."]}}